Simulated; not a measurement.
{"material": "amorphous Si₇₈Ge₁₂Al₁₀ oxide", "family": "silicate glasses and oxynitrides", "design": {"base": "Si", "second": "Al", "second_percent": 10, "third": "Ge", "third_percent": 12, "fourth": null, "fourth_percent": 0, "nitrogen": 0}, "nominal_atomic_percent": {"Al": 3.39, "Ge": 4.07, "O": 66.1, "Si": 26.44}, "method": "One cell of this glass, which learned potentials quenched from the melt and DFT then relaxed. One cell's values scatter about the glass's. Springs kept the hot anions from pairing. So fast a quench leaves more disorder than a real glass has, and the composition may really crystallise or unmix. VASP then calculated the cells in r²SCAN+rVV10 at one k-point, without spin. A learned potential proposes how the ions follow a strain or a field, and directions in which it slides are pinned. That can leave one cell's modulus a fifth too high. The moduli are Voigt's averages, an upper bound. Neighbours are counted within 1.32 times the cation's usual distance to its three nearest anions, and their means are over the cations. The mean bond length averages each kind of bond's median. The formation energy is from the elements' crystals and molecules, with no correction. The electrons' responses are plain r²SCAN's. The spectrum is of independent electrons on a finer mesh, with the empty bands raised by HSE06's shift. Tauc's line is fitted where α is 30,000 to 200,000 per cm, and no gap is given where it ends well below the cells' lowest transitions. The index is at 633 nm, from ε∞ in a finite field, with that spectrum's dispersion.", "check_against_measurements": {"summary": "Against measurements on dense films and bulk glasses of oxides and oxynitrides, this method's mean error, and its root-mean-square error in a change, were: density 1% low and 5% (45 cases); Young's modulus 18% low and 21% (29 cases); index 1% high and 3% (34 cases); dielectric constant κ 3% low and 37% (76 cases); Tauc gap 13% low and 23% (31 cases, and 1 with no value). Over amorphous materials of all sorts, they were 1% high and 2% for 50 bond lengths, and 1% high and 13% for 53 coordination numbers. No formation energy or thermal conductivity was compared.", "properties": {"density": {"bar": "met", "least_change_taken_as_resolved": "12%"}, "Young's modulus": {"bar": "missed, with an error in a change of 21% (23% among films), against a bar of 11% and 64% for predicting no change", "least_change_taken_as_resolved": "26%"}, "refractive index": {"bar": "missed, with an error in a change of 4.1% among films, against a bar of 3.5% and 19% for predicting no change", "least_change_taken_as_resolved": "7%"}, "dielectric constant κ": {"bar": "missed, with an error in a change of 37% (45% among films), against a bar of 15% and 90% for predicting no change", "least_change_taken_as_resolved": "57%"}, "Tauc gap": {"bar": "missed, with an error in a change of 23%, against a bar of 9% and 39% for predicting no change", "least_change_taken_as_resolved": "26%"}, "mean bond length": {"bar": "missed, with an error in a change of 2.7% among films, against a bar of 2% and 22% for predicting no change", "least_change_taken_as_resolved": "4%"}, "mean coordination number": {"bar": "missed, with an error in a change of 13% (15% among films), against a bar of 10% and 69% for predicting no change", "least_change_taken_as_resolved": "17%"}}}, "atoms_in_the_cell": {"Al": 4, "Ge": 4, "O": 66, "Si": 26}, "density_g_per_cm3": 2.52, "youngs_modulus_gpa": 69.563, "mean_coordination": 4.029, "mean_bond_length_angstrom": 1.653, "formation_energy_ev_per_atom": -2.808, "static_dielectric_constant": 4.698, "refractive_index": 1.511, "tauc_gap_ev": 5.229, "bulk_modulus_gpa": 40.989, "shear_modulus_gpa": 28.576, "electronic_dielectric_constant": 2.255, "hse06_gap_between_levels_at_gamma_ev": 5.787, "failures": [], "structure_from_the_learned_potential": {"cubic_cell_side_angstrom": 11.445, "positions_angstrom": {"Al": [[3.693, 8.917, 6.733], [11.195, 2.897, 11.374], [5.53, 2.911, 10.21], [11.349, 5.387, 6.703]], "Ge": [[4.248, 6.402, 9.481], [9.506, 5.126, 8.579], [1.531, 10.342, 6.111], [4.237, 1.158, 2.709]], "O": [[3.622, 7.056, 7.985], [1.145, 7.935, 1.079], [8.492, 8.013, 5.661], [9.334, 9.073, 7.968], [0.292, 5.989, 2.521], [5.547, 5.324, 8.912], [3.436, 7.584, 5.625], [10.991, 4.699, 5.158], [5.134, 7.6, 10.393], [5.47, 4.76, 3.989], [2.844, 6.466, 2.507], [2.312, 1.986, 8.274], [5.494, 3.026, 5.904], [1.75, 4.224, 3.695], [2.888, 5.554, 10.236], [11.32, 11.234, 2.992], [1.507, 2.94, 10.57], [2.432, 9.008, 3.076], [6.23, 5.539, 6.348], [6.202, 4.249, 1.484], [3.718, 4.979, 6.12], [11.052, 4.61, 11.426], [7.951, 4.549, 8.047], [1.429, 6.14, 6.778], [11.436, 2.276, 3.957], [9.277, 5.99, 10.052], [9.806, 0.395, 7.991], [9.417, 10.157, 4.416], [4.049, 3.401, 10.881], [11.249, 1.938, 1.357], [7.004, 3.673, 10.512], [7.337, 10.686, 8.332], [2.117, 4.44, 1.099], [6.849, 2.504, 3.289], [5.132, 0.866, 4.228], [7.073, 11.369, 2.351], [4.755, 0.66, 1.102], [4.259, 2.889, 2.647], [1.294, 3.118, 6.072], [10.069, 7.003, 0.84], [10.79, 8.554, 2.877], [9.913, 6.511, 7.319], [7.827, 2.166, 0.984], [0.535, 0.577, 9.657], [5.457, 1.222, 10.04], [2.856, 0.147, 3.019], [3.202, 10.217, 5.267], [7.188, 10.288, 5.733], [5.198, 9.5, 7.289], [7.311, 8.967, 3.438], [10.935, 4.341, 8.095], [3.699, 8.406, 0.881], [0.409, 9.569, 5.059], [2.176, 9.503, 7.456], [8.645, 4.76, 0.877], [4.705, 10.209, 10.665], [3.368, 1.566, 5.944], [7.475, 7.131, 7.977], [1.035, 0.528, 6.405], [9.487, 10.864, 10.09], [6.22, 9.121, 1.031], [4.909, 9.919, 3.154], [10.104, 2.169, 10.21], [9.218, 1.317, 3.024], [2.939, 0.685, 10.581], [5.683, 0.633, 6.827]], "Si": [[8.094, 9.342, 4.806], [5.192, 4.58, 5.576], [7.469, 3.711, 0.593], [4.481, 0.339, 10.962], [4.95, 1.514, 5.707], [11.257, 7.4, 1.851], [7.742, 1.42, 2.43], [1.854, 1.486, 9.732], [1.984, 1.815, 6.689], [0.589, 3.588, 4.667], [10.828, 1.342, 2.781], [2.978, 6.367, 6.556], [8.927, 10.544, 8.559], [10.352, 0.742, 9.531], [2.558, 7.939, 1.878], [8.797, 7.74, 7.221], [5.715, 3.617, 2.879], [1.75, 5.258, 2.465], [6.317, 10.607, 7.066], [6.393, 9.88, 2.468], [6.775, 5.659, 7.853], [3.386, 10.163, 3.636], [10.88, 9.897, 3.794], [9.8, 5.588, 0.1], [4.974, 8.831, 0.012], [2.662, 4.149, 11.068]]}}, "structure_relaxed_by_dft": {"cubic_cell_side_angstrom": 11.291, "positions_angstrom": {"Al": [[3.621, 8.704, 6.672], [11.085, 2.897, 11.184], [5.501, 3.199, 9.873], [11.119, 5.255, 6.663]], "Ge": [[4.134, 6.283, 9.389], [9.301, 4.84, 8.522], [1.499, 10.189, 6.07], [4.236, 1.145, 2.608]], "O": [[3.613, 6.91, 7.848], [1.052, 7.923, 0.931], [8.343, 7.885, 5.72], [9.171, 8.874, 8.051], [0.322, 5.984, 2.452], [5.381, 5.022, 8.844], [3.296, 7.425, 5.511], [10.776, 4.706, 5.059], [5.096, 7.469, 10.23], [5.382, 4.736, 3.925], [2.881, 6.468, 2.227], [2.346, 1.961, 8.132], [5.462, 2.966, 5.843], [1.815, 4.371, 3.756], [2.73, 5.542, 10.146], [11.22, 11.098, 3.012], [1.532, 2.893, 10.415], [2.334, 8.907, 2.972], [6.044, 5.515, 6.294], [6.195, 4.231, 1.444], [3.593, 4.815, 6.047], [11.025, 4.625, 11.189], [7.762, 4.333, 7.863], [1.343, 6.018, 6.805], [0.112, 2.343, 3.808], [9.012, 5.752, 9.957], [9.659, 0.34, 7.904], [9.263, 10.03, 4.42], [4.067, 3.487, 10.774], [11.127, 1.867, 1.263], [7.056, 3.697, 10.353], [7.188, 10.536, 8.293], [2.077, 4.286, 1.162], [6.772, 2.47, 3.246], [5.099, 0.817, 4.146], [7.035, 11.137, 2.386], [4.837, 0.688, 1.019], [4.201, 2.879, 2.594], [1.203, 3.149, 6.036], [9.854, 6.922, 0.805], [10.586, 8.475, 2.821], [9.714, 6.314, 7.33], [7.687, 2.022, 0.936], [0.539, 0.579, 9.547], [5.426, 1.469, 9.757], [2.83, 0.164, 2.905], [3.139, 10.071, 5.195], [7.044, 10.173, 5.686], [5.128, 9.252, 7.235], [7.206, 8.731, 3.452], [10.733, 4.102, 7.976], [3.564, 8.569, 0.668], [0.383, 9.377, 5.04], [2.14, 9.341, 7.415], [8.722, 4.499, 0.994], [4.919, 10.184, 10.371], [3.264, 1.632, 5.709], [7.299, 6.945, 8.022], [0.987, 0.533, 6.33], [9.328, 10.769, 10.062], [6.167, 8.936, 1.005], [4.832, 9.722, 3.101], [9.946, 2.225, 10.026], [9.14, 1.337, 3.006], [2.998, 0.661, 10.403], [5.445, 0.567, 6.79]], "Si": [[7.959, 9.185, 4.815], [5.082, 4.499, 5.493], [7.447, 3.597, 0.595], [4.595, 0.464, 10.694], [4.857, 1.475, 5.608], [11.064, 7.361, 1.772], [7.657, 1.355, 2.417], [1.888, 1.449, 9.586], [1.935, 1.831, 6.564], [0.597, 3.65, 4.594], [10.738, 1.346, 2.725], [2.868, 6.212, 6.46], [8.768, 10.378, 8.549], [10.202, 0.759, 9.425], [2.493, 7.957, 1.677], [8.631, 7.563, 7.273], [5.66, 3.599, 2.816], [1.787, 5.271, 2.422], [6.172, 10.433, 7.028], [6.329, 9.662, 2.458], [6.628, 5.487, 7.777], [3.315, 10.027, 3.561], [10.717, 9.77, 3.783], [9.687, 5.467, 0.123], [4.966, 8.798, 11.2], [2.625, 4.104, 10.963]]}}, "run_times": ["melt and quench on the learned potential PET-MAD-S 1.6 (with VASP's single points, to correct its pressure), 6 runs (98 to 103 atoms): 6,969 to 9,089 s each on 4 vCPUs (AMD EPYC).", "r²SCAN+rVV10 relaxation in VASP, 6 runs (98 to 103 atoms): 753 to 32,972 s each on 16 vCPUs (AMD EPYC, Intel Xeon).", "r²SCAN response to a field in VASP, 4 runs (98 to 103 atoms): 988 to 2,017 s each on 16 vCPUs (AMD EPYC, Intel Xeon).", "r²SCAN response to a field in VASP (again, by damped steps, as the Born charges had missed their sum rule), 2 runs (100 to 103 atoms): 1,778 to 2,404 s each on 16 vCPUs (AMD EPYC).", "r²SCAN+rVV10 force constants in VASP, 3 runs (100 to 103 atoms): 1,055 to 1,349 s each on 16 vCPUs (AMD EPYC, Intel Xeon).", "r²SCAN+rVV10 elastic constants in VASP, 5 runs (98 to 103 atoms): 1,259 to 3,485 s each on 16 vCPUs (AMD EPYC, Intel Xeon).", "HSE06 levels in VASP, 4 runs (98 to 103 atoms): 169 to 257 s each on 16 vCPUs (AMD EPYC).", "r²SCAN optical spectrum in VASP, 4 runs (98 to 103 atoms): 501 to 720 s each on 16 vCPUs (AMD EPYC, Intel Xeon).", "r²SCAN response to a field in VASP (again, by damped steps, as the Born charges had missed their sum rule), with no result: 4,020 s on 16 vCPUs (AMD EPYC)."]}